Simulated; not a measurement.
{"formula": "HgGeS3", "space_group": "P-1", "property": "orbital make-up of the electronic states", "method": {"name": "r²SCAN+rVV10, with Löwdin's projections of the states", "program": "our DFT code", "known_error": "In our tests on 61 crystals, our DFT code and VASP agreed within 0.05 eV on a centre and 1 point on a share nine times in ten, but another choice of orbitals often changes a share by 10 to 60% of itself, and typically moves a centre by 0.1 eV, or by 0.3 for an early metal's d and 0.7 for a metal's p."}, "notes": ["Our DFT code projects the states on free atoms' orbitals, made orthogonal by Löwdin's method, and our own script averages over energy, so counts and shares are approximate.", "A shell's centre is the mean energy of the middle 80% of its filled states, over all its element's atoms, and its marks are the means around their 10% and 90% points. Its count includes its share of the bonds, so a formally empty shell has one too.", "Energies are from the valence-band top, and states are counted down to −17 eV. A shell may have gaps between its marks, so its centre is a mean and needn't be a level. Weight in a distant band can pull a mark far out, and the centre too.", "The shares of the highest filled and the lowest empty state are means over any states that are degenerate with them. Those within 0.3 eV can differ, since a flatter band nearby can outweigh that state.", "The rest of the states lies in shells that aren't named, such as most elements' outer s, or in no orbital, as between the atoms. Most metals' empty p shells aren't projected on, so their neighbours' counts and shares take in part of that weight.", "These states are calculated without spin–orbit coupling, which would split Hg 5d.", "The remaining notes are on the crystal's structure and ground state.", "The gap in r²SCAN+rVV10 is typically 20 to 30% too narrow, by our tests."], "caution": "The crystal's structure or ground state is in some doubt; see the notes after the results.", "values": {"filled_shells": {"Hg 5d": {"electrons_per_atom": 9.9, "centre_eV": -6.33, "lower_mark_eV": -7.1, "upper_mark_eV": -5.4}, "Ge 4s": {"electrons_per_atom": 1.2, "centre_eV": -9.95, "lower_mark_eV": -14.7, "upper_mark_eV": -5.8}, "Ge 4p": {"electrons_per_atom": 2.2, "centre_eV": null, "lower_mark_eV": null, "upper_mark_eV": -2.4}, "S 3p": {"electrons_per_atom": 4.6, "centre_eV": -2.39, "lower_mark_eV": -6.0, "upper_mark_eV": -0.5}}, "shares_within_0.3_eV_of_the_valence_band_top_percent": {"S 3p": 94, "Hg 5d": 3, "Ge 4p": 1, "the rest": 2}, "shares_within_0.3_eV_of_the_conduction_band_bottom_percent": {"S 3p": 47, "Ge 4s": 26, "Ge 4p": 7, "Hg 5d": 1, "the rest": 19}, "shares_of_the_highest_filled_state_percent": {"S 3p": 94, "Hg 5d": 3, "Ge 4p": 1, "the rest": 2}, "shares_of_the_lowest_empty_state_percent": {"S 3p": 47, "Ge 4s": 29, "Ge 4p": 7, "Hg 5d": 1, "the rest": 16}}, "structure": {"cell": {"a": 6.541, "b": 6.245, "c": 7.112, "alpha": 88.25, "beta": 91.54, "gamma": 55.14}, "sites": [["Hg", "2i", 0.3002, -0.1598, 0.165], ["Ge", "2i", 0.1013, 0.3288, 0.6798], ["S", "2i", 0.1117, 0.9733, 0.742], ["S", "2i", 0.2794, 0.3103, 0.4079], ["S", "2i", 0.2836, 0.3798, 0.9245]], "relaxed_in": "r²SCAN+rVV10", "starting_structure": "a calculated one from the Alexandria database"}, "ground_state": {"method": "r²SCAN+rVV10", "program": "our DFT code", "energy_above_hull_meV_per_atom": 15, "magnetic_order": "none"}, "notes_on_the_results": {"notes": ["Part of Ge 4p lies far down, among the s bands, which pull its lower mark down to −13.0 eV, and can pull its centre too, which comes out at −6.41 eV, so neither is given as a value.", "The remaining notes are on the crystal's structure and ground state.", "The crystal's relaxation moved far from the starting structure."]}, "run_times": {"this_property": ["Our DFT code, r²SCAN+rVV10 single point with density of states (10 atoms, 100 k-points, 880-point k-mesh for the density of states): 47 s on 16 vCPUs (Intel Xeon)."]}}